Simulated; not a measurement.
{"formula": "Ba6RhPt2Ag", "space_group": "R3", "property": "plasma frequency and Fermi velocity", "method": {"name": "r²SCAN", "program": "The DFT code and BoltzTraP2 26.3.1", "known_error": "In our tests on 28 metals, its plasma frequencies missed the measured ones by 13% in the median and were mostly too high, most of all in the magnets Fe and FeSn, at 1.7 and 2.6 times the measured."}, "notes": ["BoltzTraP2 interpolated the bands from 294 irreducible k-points. The sums over the Fermi surface are at 300 K, without spin–orbit coupling. The plasma frequency is Drude's, unscreened. All electrons are taken to have one mean free path λ, which isn't calculated. Correlations that make electrons heavier are left out."], "values": {"plasma_frequency_eV": 2.2, "rms_fermi_velocity_1e5_m_per_s": 3.51, "resistivity_times_mean_free_path_1e-16_ohm_m2": 37.6, "lowest_plasma_frequency_eV": 2.0, "highest_plasma_frequency_eV": 2.56, "resistivity_times_mean_free_path_along_best_axis_1e-16_ohm_m2": 29.4, "resistivity_times_mean_free_path_along_worst_axis_1e-16_ohm_m2": 43.6}, "structure": {"cell": {"a": 7.887, "c": 22.274}, "sites": [["Ba", "9b", -0.0005, 0.3313, 0], ["Ba", "9b", 0.0452, 0.6944, 0.826], ["Rh", "3a", 0, 0, 0.0736], ["Pt", "3a", 0, 0, 0.2541], ["Pt", "3a", 0, 0, 0.7455], ["Ag", "3a", 0, 0, 0.5695]], "relaxed_in": "r²SCAN", "starting_structure": "a calculated one from the Alexandria database"}, "ground_state": {"method": "r²SCAN", "program": "dft", "energy_above_hull_meV_per_atom": 64, "magnetic_order": "none"}, "notes_on_the_results": {"notes": ["The plasma frequency is 2.00 eV in the ab plane and 2.56 along c, with a root mean square of 2.20. On their own k-mesh, these sums have 0.60 states per eV and atom at the Fermi level.", "The resistivity times λ is 43.6 × 10⁻¹⁶ Ω m² in the ab plane and 29.4 along c, with a harmonic mean of 37.6."]}, "run_times": {"this_property": ["r²SCAN single point with band energies, 5 runs (10 atoms, 5×5×5 k-mesh): from 16 s (bands at 40 k-points) to 47 s (bands at 320 k-points) on 16 vCPUs (AMD EPYC), summing to 2.4 min.", "BoltzTraP2, band interpolation and Boltzmann transport, 3 runs (10 atoms, 4 bands): from 2 s (294 irreducible k-points) to 3 s (112 irreducible k-points) on 4 vCPUs (AMD EPYC), summing to 8 s.", "Together these used 39 vCPU-minutes."]}}